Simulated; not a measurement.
{"formula": "ZnIn2O4", "space_group": "Fd-3m", "property": "infrared spectrum", "method": {"name": "r²SCAN, from the harmonic vibrations at Γ and the Born charges", "program": "dft", "known_error": "In our tests of r²SCAN on 200 measured infrared and Raman lines of 41 crystals, half of the frequencies were within 1.6% and nine in ten within 7%, soft ones worst, but no intensity was compared with a measurement."}, "notes": ["By symmetry, the optical modes are A1g + Eg + 3T2g, seen in Raman spectra alone; 4T1u, seen in infrared spectra alone; and 2A2u + 2Eu + T1g + 2T2u, seen in neither.", "Only a few kinds of bond are examined in naming a mode's motion, so it may also stretch others.", "The lines are at their harmonic, transverse frequencies. Stability away from Γ wasn't calculated. Intensities are areas, averaged over directions and for a mole of the formula as it's written. A relative one has the largest as 100, and is null where symmetry forbids the line. Only the main shares of the kinetic energy are given.", "The remaining notes are on the crystal's structure and ground state.", "The gap of an oxide of Zn, Cd, In or tetravalent Sn in r²SCAN is often half the real one."], "caution": "The crystal's structure or ground state is in some doubt; see the notes after the results.", "structure": {"origin_choice": 2, "cell": {"a": 8.925}, "sites": [["Zn", "8a", 0.125, 0.125, 0.125], ["In", "16d", 0.5, 0.5, 0.5], ["O", "32e", 0.256, 0.256, 0.256]], "relaxed_in": "r²SCAN", "starting_structure": "a calculated one from the Materials Project"}, "values": {"infrared_active_lines": 4, "strongest_line_cm-1": 362, "its_intensity_km_per_mol": 3401, "total_intensity_km_per_mol": 4153, "highest_polar_longitudinal_frequency_cm-1": 578, "lines": [{"frequency_cm-1": 80, "symmetry": "T2u", "relative_intensity": null, "raman_active": false, "kinetic_energy": "In 93%"}, {"frequency_cm-1": 145, "symmetry": "T1u", "relative_intensity": 2, "raman_active": false, "kinetic_energy": "Zn 51%, In 43%"}, {"frequency_cm-1": 167, "symmetry": "T2g", "relative_intensity": null, "raman_active": true, "kinetic_energy": "Zn 97%"}, {"frequency_cm-1": 168, "symmetry": "Eu", "relative_intensity": null, "raman_active": false, "kinetic_energy": "In 97%"}, {"frequency_cm-1": 247, "symmetry": "T1u", "relative_intensity": 5, "raman_active": false, "kinetic_energy": "In 65%, Zn 30%"}, {"frequency_cm-1": 302, "symmetry": "A2u", "relative_intensity": null, "raman_active": false, "kinetic_energy": "In 97%"}, {"frequency_cm-1": 332, "symmetry": "T1g", "relative_intensity": null, "raman_active": false, "kinetic_energy": "O 100%"}, {"frequency_cm-1": 337, "symmetry": "Eg", "relative_intensity": null, "raman_active": true, "kinetic_energy": "O 100%"}, {"frequency_cm-1": 362, "symmetry": "T1u", "relative_intensity": 100, "raman_active": false, "kinetic_energy": "O 81%, In 19%"}, {"frequency_cm-1": 398, "symmetry": "T2g", "relative_intensity": null, "raman_active": true, "kinetic_energy": "O 97%", "motion": "stretches Zn–O"}, {"frequency_cm-1": 403, "symmetry": "T2u", "relative_intensity": null, "raman_active": false, "kinetic_energy": "O 93%"}, {"frequency_cm-1": 468, "symmetry": "T1u", "relative_intensity": 16, "raman_active": false, "kinetic_energy": "O 90%", "motion": "stretches Zn–O"}, {"frequency_cm-1": 483, "symmetry": "Eu", "relative_intensity": null, "raman_active": false, "kinetic_energy": "O 97%"}, {"frequency_cm-1": 524, "symmetry": "T2g", "relative_intensity": null, "raman_active": true, "kinetic_energy": "O 100%"}, {"frequency_cm-1": 576, "symmetry": "A2u", "relative_intensity": null, "raman_active": false, "kinetic_energy": "O 97%", "motion": "stretches Zn–O"}, {"frequency_cm-1": 596, "symmetry": "A1g", "relative_intensity": null, "raman_active": true, "kinetic_energy": "O 100%", "motion": "stretches Zn–O"}]}, "ground_state": {"method": "r²SCAN", "program": "dft", "energy_above_hull_meV_per_atom": 33, "magnetic_order": "none"}, "notes_on_the_results": {"notes": ["The Born charges, as means over directions and each element's atoms, are 2.40 for Zn, 3.09 for In and −2.14 for O. A flat surface's strongest phonon polariton, at which the permittivity is −1, lies at 548 cm⁻¹.", "The remaining notes are on the crystal's structure and ground state.", "Learned potentials relaxed some other structures of this formula and put them higher, and DFT didn't calculate them, so one may still be lower."]}, "run_times": {"this_property": ["r²SCAN DFPT Γ-point phonons, permittivity and Born charges with their ground state (14 atoms, 5×5×5 k-mesh, further k-points of its own for the field's response): 2.7 min on 4 vCPUs (AMD EPYC)."]}}